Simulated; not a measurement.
{"formula": "Ca2PF", "space_group": "Pmmn", "property": "refractive index and optical absorption", "method": {"name": "r²SCAN by independent particles, moved to HSE06's gap, without excitons, local fields, phonons or spin–orbit coupling", "program": "dft", "known_error": "In our tests on 54 crystals with direct gaps over 1.2 eV, it missed the refractive index measured below the gap by 3% on average, while Abbe numbers were about a quarter too high, and absorption near the edge was often only half the measured."}, "notes": ["The onsets share the error of HSE06's gap. In our tests on 150 semiconductors to which it gave 1 to 4 eV, HSE06 missed the measured gap by 0.3 eV on average, and was up to about 1 eV too narrow in ionic ones.", "The remaining notes are on the crystal's structure and ground state.", "The gap in r²SCAN is typically 20 to 30% too narrow, by our tests."], "caution": "Some of these results are doubtful; see the notes after them.", "values": {"refractive_index_at_long_wavelengths": 2.37, "electronic_permittivity": 5.63, "refractive_index_at_589_nm": 2.66, "refractive_index_at_589_nm_by_polarisation": {"along a": 2.81, "along b": 2.67, "along c": 2.51}, "birefringence_at_long_wavelengths": 0.14, "birefringence_at_589_nm": 0.306, "abbe_number": null, "onset_of_direct_absorption_at_1_per_μm_eV": 1.91, "onset_above_band_gap_eV": 0.02, "onset_of_direct_absorption_at_10_per_μm_eV": 3.0, "direct_absorption_at_589_nm_per_μm": 3.8, "efficiency_of_an_ideal_solar_cell_0.5_μm_thick_by_direct_absorption_percent": 24.0}, "structure": {"origin_choice": 2, "cell": {"a": 3.884, "b": 4.278, "c": 10.206}, "sites": [["Ca", "2a", 0.25, 0.25, 0.1112], ["Ca", "2b", 0.25, 0.75, 0.3855], ["P", "2a", 0.25, 0.25, 0.8228], ["F", "2a", 0.25, 0.25, 0.4709]], "relaxed_in": "r²SCAN", "starting_structure": "a calculated one from the Alexandria database"}, "ground_state": {"method": "r²SCAN", "program": "dft", "energy_above_hull_meV_per_atom": 23, "magnetic_order": "none"}, "notes_on_the_results": {"notes": ["Every transition is moved up by 0.46 eV, which makes the least direct gap 1.91 eV, as in HSE06. That is also its band gap, to within 0.02 eV.", "The transition across r²SCAN's least direct gap, at Γ, is allowed: its Kane energy 2|p|²/m is 1.98 eV, as a mean over polarisations (5.9 along a, 0.00 along b and 0.00 along c). That is summed over the 2 transitions within about 0.03 eV of the lowest.", "Some polarisation reaches 1 per μm at 1.91 eV, and at 2.74 eV all of them do, a spread of 0.84 eV. By axis, it is first reached at 1.91 eV along a, 2.41 eV along b and 2.74 eV along c.", "Up to 9 eV, the mean ε₂, smoothed, has peaks of 7.8 at 3.7 eV, 9.0 at 4.9 eV and 4.2 at 7.6 eV.", "Light of 589 nm lies above the direct gap, so the index there is the real part of a complex one, which we haven't tested and which can change fast with the wavelength. The mean index rises by 0.0578 from 656 to 486 nm, for an Abbe number of 28.7, which doesn't count, since the crystal absorbs at or near those wavelengths.", "Sunlight (AM1.5G) offers 17.2 mA/cm² above the band gap of 1.89 eV, of which a film 500 nm thick on a mirror, with no reflection at its front, absorbs 16.4. With only the radiative loss of a perfect absorber with that gap, a film's efficiency would be 24.0%."]}, "run_times": {"this_property": ["HSE06 single point with band energies (8 atoms, 147 k-points, bands at 7 k-points): 21 s on 16 vCPUs (AMD EPYC).", "r²SCAN single point with independent-particle optics, 2 runs (8 atoms, 100 k-points): 8 s (1 k-point for the optics, 32 empty bands) and 2.1 min (53 empty bands) on 4 vCPUs (AMD EPYC).", "Together these used 15 vCPU-minutes."]}}